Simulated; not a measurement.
{"material": "amorphous WO₃", "defect": "Sb in place of W", "method": "These results are calculated by density functional theory, in the hybrid HSE06 unless a key names another functional. The film is modelled by 6 periodic cells, with no surface, which were chosen from 7 for a low energy and a wide gap. First the learned potential PET-MAD-S 1.6 quenched them from the melt at about 70 K/ps, with springs to keep hot anions from pairing. r²SCAN then aged each by keeping whichever of over 100 local disturbances lowered it, and r²SCAN+rVV10 relaxed it to zero stress. Plain r²SCAN then relaxed its atoms once more. Each site is a random W atom of a cell. The film only relaxes about the defect, and isn't melted or annealed with it, so an impurity that was there during growth may be bonded otherwise. Our plane-wave PAW DFT code relaxed each charge at fixed volume and spin, first in r²SCAN (500 eV) from distorted starts and from the neighbouring charges' structures, and then in HSE06 (450 eV) from the best of those, at Γ. Spin–orbit coupling and zero-point motion are left out. Charged cells have Kumagai and Oba's correction, and vertical levels that of Gake et al., both in our own code, with the film's dielectric constants from perturbation theory in r²SCAN, at Γ in one to three of its cells.", "known_error": "In our tests, mostly on vacancies, H and main-group guests in oxides and nitrides, a site's thermodynamic level in HSE06 moved by 0.05 eV in VASP at the same structures (root mean square), by 0.2 in a cell four times as large, and by 0.2 with 60% more starts, which moved a mean of six sites by 0.1. Most hardly moved, and a few by 1 eV or more. Those starts moved HSE06's vertical levels by 0.4 eV, and formation energies in both HSE06 and r²SCAN by 0.2, apart from two sites in Si₃N₄. Where we compared them, HSE06's gaps of such cells lay from about 1.5 eV under measured ones (SiO₂ and AlN) to about 1 over (Nb₂O₅), so whether a level near an edge is in a real film's gap isn't settled.", "check_against_measurements": "In HSE06, eleven vertical levels in amorphous oxides were 0.9 eV from measured absorption, photoemission and detrapping energies (root mean square), which misses our bar of 0.6, though an absorption also has the attraction that these leave out. The error in a change was 1.2 eV, against 2.1 for predicting none. HSE06's thermodynamic levels in two silicate glasses failed against redox potentials in melts: under 80% of pairs were in order, and changes were worse than predicting none. A melt compensates each charge and these cells don't, and the errors follow the defect's charge, by about 1 eV for each unit.", "warnings": [], "definitions": "A level is the Fermi level at which two relaxed charges are equal in energy, whatever barrier lies between them. A vertical level keeps the atoms of its first charge, and has no attraction between electron and hole. Each method's edges are its own highest filled and lowest empty levels of the same cell with nothing added. They can be tail states, and they and the film's own traps can lie on the miscoordinated atoms that a fast quench leaves. U is the level at which a charge gains an electron less that at which it loses one. It is given only at sites where every carrier is on or beside the defect, and the spin on the Sb changes in both steps with no bond between anions made or broken, so its mean needn't be the difference of the mean levels. A carrier counts as spread if under about half of it lies in a sphere of 15 atoms' volume. So small a cell can't hold a shallow, hydrogen-like state. A state with no unpaired electron is spin-restricted. Each method has its own state of each charge, which is the lowest that it found, except that one with a spread carrier has to be 0.7 eV lower to count, and one with a carrier trapped elsewhere 0.5 eV. Charges that weren't tried can be lower, as the film itself can trap further carriers. A bond is any contact within 0.45 Å of the covalent radii's sum that no third atom bridges at over 80°. Formation energies have the Fermi level at the method's own valence edge, and exchange atoms with rhombohedral Sb and bcc W. They leave out what the glass itself gained, where undoing the defect shows a gain. If the Sb held all the change, its formal valence would be the charge plus 6. An atom's spin or share is that in its Voronoi cell.", "charges_tried": ["0", "−1", "−2", "−3"], "site": "4 of 6", "place_angstrom": [3.16, 12.92, 12.4], "bonds_of_the_W_that_was_there_in_r2scan": "O at 1.68, O at 1.87, O at 1.87, O at 1.93, O at 1.96 Å", "the_host_cells_atoms_by_number_of_bonds_in_r2scan": {"O": {"1": 19, "2": 57, "3": 5}, "W": {"4": 2, "5": 10, "6": 15}}, "structure_before_relaxing_made_from_the_r2scan_host": {"lattice_angstrom": [[11.431, 1.325, -2.055], [1.124, 13.928, 0.415], [-1.978, 0.511, 13.514]], "positions_angstrom": {"O1": [3.2, 6.25, 3.5], "O2": [7.05, 8.84, 0.23], "O3": [9.49, 2.51, 4.41], "O4": [0.54, 2.2, 6.27], "O5": [6.34, 2.39, -1.17], "O6": [10.69, 13.88, 4.27], "O7": [8.64, 14.05, 0.04], "O8": [5.62, 5.25, 11.25], "O9": [0.98, 9.41, 4.62], "O10": [8.27, 1.35, 2.01], "O11": [3.56, 6.27, 8.43], "O12": [8.55, 11.13, 5.32], "O13": [7.26, 13.14, 9.06], "O14": [10.4, 10.38, 7.37], "O15": [6.37, 2.67, 10.23], "O16": [5.33, 1.61, 7.97], "O17": [4.33, 9.61, 0.04], "O18": [4.48, 1.86, 2.09], "O19": [3.82, 9.11, 11.07], "O20": [3.67, 11.25, 3.36], "O21": [5.76, 5.22, 2.84], "O22": [-1.03, 11.6, 11.12], "O23": [11.24, 13.14, 6.63], "O24": [1.69, 2.3, 2.77], "O25": [0.17, 7.89, 0.88], "O26": [0.58, 6.69, 4.61], "O27": [1.44, 10.35, 10.63], "O28": [2.45, 7.39, 6.14], "O29": [1.41, 13.64, 7.34], "O30": [6.01, 12.01, 4.44], "O31": [4.66, 12.46, 0.79], "O32": [6.53, 11.62, 7.15], "O33": [4.87, 10.56, 9.06], "O34": [4.22, 13.76, 3.25], "O35": [3.7, 3.9, 9.62], "O36": [6.01, 10.63, 2.2], "O37": [5.68, 4.47, 7.84], "O38": [2.9, 1.15, 5.2], "O39": [2.17, 9.23, 2.4], "O40": [11.5, 11.4, 4.9], "O41": [1.48, 4.35, 5.12], "O42": [3.83, 5.21, 6.0], "O43": [-1.5, 8.32, 5.34], "O44": [10.07, 16.51, 0.05], "O45": [10.23, 1.67, 7.07], "O46": [4.93, 12.65, 12.96], "O47": [3.14, -0.08, 7.71], "O48": [6.78, 2.59, 3.75], "O49": [1.82, 11.63, 5.4], "O50": [3.94, 4.29, 1.57], "O51": [3.28, 2.9, 7.21], "O52": [2.55, 8.77, 8.72], "O53": [7.66, 11.94, 13.48], "O54": [3.45, 11.89, 10.87], "O55": [3.1, 14.53, 11.92], "O56": [1.32, 12.4, 12.23], "O57": [5.68, 14.54, 10.8], "O58": [2.41, 15.31, 9.29], "O59": [2.36, 11.25, 8.11], "O60": [0.99, 11.76, 2.71], "O61": [1.59, 10.38, 0.25], "O62": [7.95, 1.19, 8.62], "O63": [6.45, 11.77, 10.97], "O64": [7.92, 1.33, 5.91], "O65": [0.25, 7.52, 7.42], "O66": [6.55, 3.11, 1.23], "O67": [6.94, -0.07, 11.0], "O68": [8.9, 12.85, 7.01], "O69": [6.73, 13.31, 2.24], "O70": [5.19, 7.74, 2.18], "O71": [1.44, 5.14, 7.63], "O72": [2.03, 8.49, -1.16], "O73": [3.29, 6.58, 13.56], "O74": [4.15, 3.15, 4.1], "O75": [2.82, 6.93, 0.98], "O76": [1.2, 6.7, 9.9], "O77": [-1.05, 4.84, 6.06], "O78": [6.34, 14.09, 6.29], "O79": [-0.59, 3.18, 8.2], "O80": [7.76, 10.2, 9.12], "O81": [8.13, 13.72, 4.56], "W82": [-0.1, 1.39, 7.91], "W83": [6.54, 11.37, 9.06], "W84": [9.46, 15.22, 4.28], "W85": [5.48, 3.41, 2.76], "W86": [1.13, 11.89, 7.05], "W87": [1.75, 8.44, 0.72], "W88": [5.01, 3.72, 10.87], "W89": [3.12, 1.65, 3.37], "W90": [6.05, 0.86, 9.54], "W91": [7.59, 1.82, 0.3], "W92": [2.4, 5.95, 5.01], "W93": [10.13, 11.55, 6.18], "W94": [0.28, 10.89, 12.04], "W95": [0.15, 8.14, 5.63], "W96": [5.65, 9.17, 1.14], "W97": [1.84, 7.11, 8.4], "W98": [6.77, 12.91, 12.43], "W99": [3.19, 10.18, 9.94], "W100": [3.9, 1.12, 6.79], "W101": [1.99, 10.71, 3.57], "W102": [5.31, 12.41, 2.5], "W103": [9.91, 14.45, 7.63], "W104": [0.3, 4.03, 6.68], "W105": [4.0, 4.58, 7.75], "W106": [4.41, 6.02, 1.5], "W107": [7.2, 12.54, 5.62], "Sb108": [3.16, 12.92, 12.4]}}, "gap_in_hse06_ev": 3.85, "gap_in_r2scan_ev": 2.79, "levels": [{"charges": "0/−1", "above_valence_edge_in_hse06_ev": 2.06, "below_conduction_edge_in_hse06_ev": 1.79, "above_valence_edge_in_r2scan_ev": 1.17, "notes_on_hse06": ["Here the spin changes on the atoms beside the Sb, and hardly on the Sb itself."]}, {"charges": "−1/−2", "above_valence_edge_in_hse06_ev": 3.75, "below_conduction_edge_in_hse06_ev": 0.1, "above_valence_edge_in_r2scan_ev": 2.96, "notes_on_hse06": ["Here a carrier lies mainly on the film's atoms beyond the defect's first neighbours at charge −2, in a trap that the film has anyway or that the defect made."]}, {"charges": "−2/−3", "above_valence_edge_in_hse06_ev": 3.61, "below_conduction_edge_in_hse06_ev": 0.25, "above_valence_edge_in_r2scan_ev": 2.85, "notes_on_hse06": ["Here a carrier lies mainly on the film's atoms beyond the defect's first neighbours at charge −2, in a trap that the film has anyway or that the defect made."]}, {"charges": "−1/−3", "above_valence_edge_in_hse06_ev": 3.68, "below_conduction_edge_in_hse06_ev": 0.17, "above_valence_edge_in_r2scan_ev": 2.91}], "vertical_levels": [{"from_charge": "0", "to_charge": "−1", "above_valence_edge_in_hse06_ev": 4.19, "below_conduction_edge_in_hse06_ev": -0.34, "notes_on_hse06": ["Here it lies within the conduction band."]}, {"from_charge": "−1", "to_charge": "0", "above_valence_edge_in_hse06_ev": 0.26, "below_conduction_edge_in_hse06_ev": 3.59}, {"from_charge": "−3", "to_charge": "−2", "above_valence_edge_in_hse06_ev": 1.03, "below_conduction_edge_in_hse06_ev": 2.83}], "gained_by_the_glass_itself_in_hse06_ev": 0.04, "states_in_hse06": [{"charge": "0", "unpaired_electrons": 1, "carriers": "on or beside the defect", "lowest_of_the_charges_tried_at_fermi_levels": "below 2.06 eV", "formation_energy_in_r2scan_ev": 5.44, "bonds_of_the_added_Sb": "O at 1.93, O at 1.94, O at 1.95, O at 1.96, O at 1.96, O at 2.04 Å", "atoms_with_most_spin": [{"atom": "O55", "spin": 0.98, "from_the_added_atom_angstrom": 1.9, "bonds": "Sb at 1.95 Å"}], "other_minima": [{"uncorrected_energy_over_this_in_hse06_ev": 1.23, "unpaired_electrons": 1}], "unpaired_electrons_tried_in_either_method": [1], "starts": {"HSE06": 3, "r²SCAN": 14}, "largest_force_ev_per_angstrom": 0.031, "relaxed_positions_of_atoms_that_moved_over_0.15_angstrom": {"O2": [7.74, 8.37, 1.59], "O11": [3.38, 6.22, 8.4], "O12": [8.63, 11.06, 5.46], "O14": [10.49, 10.56, 7.61], "O17": [5.61, 9.69, -0.01], "O18": [4.59, 1.96, 1.92], "O19": [3.8, 8.73, 10.85], "O21": [5.76, 5.31, 3.03], "O22": [-0.74, 11.81, 11.02], "O24": [1.79, 2.12, 2.52], "O25": [0.07, 7.51, 0.93], "O27": [1.43, 10.12, 10.46], "O28": [2.3, 7.34, 6.13], "O30": [6.05, 11.88, 4.62], "O31": [4.7, 12.12, 1.04], "O32": [6.64, 11.54, 7.27], "O33": [4.99, 10.38, 9.07], "O34": [4.49, 13.71, 3.3], "O36": [6.1, 10.39, 2.5], "O38": [3.08, 1.3, 5.05], "O39": [1.86, 9.47, 2.18], "O43": [-1.51, 8.47, 5.22], "O46": [5.14, 12.47, 13.09], "O47": [2.99, 0.06, 7.57], "O50": [4.23, 4.65, 1.32], "O52": [2.48, 8.71, 8.55], "O53": [7.87, 12.06, 13.49], "O54": [3.52, 11.44, 10.94], "O55": [2.71, 13.74, 12.13], "O56": [1.36, 11.36, 12.76], "O57": [5.54, 14.62, 10.73], "O60": [1.03, 12.01, 2.8], "O61": [0.86, 9.89, -0.28], "O65": [0.09, 7.59, 7.37], "O66": [6.68, 3.27, 1.23], "O69": [6.88, 13.02, 2.29], "O70": [5.09, 7.89, 2.82], "O71": [1.17, 5.2, 7.55], "O72": [2.3, 8.19, -1.07], "O73": [3.52, 7.56, 14.09], "O74": [4.08, 3.29, 3.84], "O75": [2.85, 7.14, 1.17], "O76": [1.04, 6.77, 9.84], "O77": [-1.24, 4.67, 5.93], "O80": [7.89, 10.2, 9.26], "W83": [6.62, 11.29, 9.19], "W85": [5.58, 3.54, 2.73], "W87": [1.46, 8.42, 0.7], "W89": [3.26, 1.64, 3.16], "W94": [0.22, 10.46, 11.78], "W96": [6.12, 8.81, 1.56], "W97": [1.67, 7.09, 8.32], "W99": [3.3, 9.96, 9.84], "W102": [5.46, 12.21, 2.69], "W104": [0.12, 3.99, 6.64], "W106": [4.39, 6.35, 1.78], "Sb108": [3.29, 12.0, 12.79]}}, {"charge": "−1", "unpaired_electrons": 0, "lowest_of_the_charges_tried_at_fermi_levels": "above 2.06 eV and below 3.68 eV", "formation_energy_in_r2scan_ev": 6.61, "correction_included_in_hse06_ev": 0.04, "bonds_of_the_added_Sb": "O at 1.89, O at 1.96, O at 1.98, O at 1.98, O at 2.00, O at 2.02 Å", "other_minima": [{"uncorrected_energy_over_this_in_hse06_ev": 0.71, "unpaired_electrons": 0}], "unpaired_electrons_tried_in_either_method": [0], "starts": {"HSE06": 2, "r²SCAN": 11}, "largest_force_ev_per_angstrom": 0.037, "relaxed_positions_of_atoms_that_moved_over_0.15_angstrom": {"O1": [3.09, 6.06, 3.37], "O2": [7.59, 8.27, 1.33], "O7": [8.57, 13.94, 0.24], "O11": [3.39, 6.32, 8.25], "O13": [6.75, 13.21, 9.05], "O15": [6.41, 2.79, 10.04], "O16": [5.39, 1.66, 7.59], "O17": [5.15, 9.62, -0.01], "O18": [4.65, 1.89, 1.89], "O19": [3.76, 8.55, 10.74], "O20": [3.72, 11.22, 3.52], "O22": [-0.78, 11.8, 11.15], "O24": [1.81, 2.07, 2.39], "O25": [0.14, 8.16, 0.75], "O26": [0.47, 6.68, 4.38], "O27": [1.54, 10.19, 10.56], "O28": [2.24, 7.3, 5.99], "O30": [6.11, 11.77, 4.56], "O31": [4.84, 12.13, 0.98], "O33": [5.02, 10.27, 9.0], "O34": [4.55, 13.7, 3.26], "O35": [3.68, 4.08, 9.56], "O36": [6.08, 10.33, 2.43], "O37": [5.61, 4.62, 7.69], "O38": [3.0, 1.36, 4.97], "O39": [2.09, 9.37, 2.42], "O41": [1.29, 4.31, 5.04], "O42": [3.66, 5.18, 5.89], "O43": [-1.53, 8.41, 5.12], "O44": [10.19, 16.23, 0.06], "O45": [10.13, 1.74, 7.16], "O46": [5.48, 11.49, 13.47], "O47": [2.99, 0.15, 7.55], "O50": [4.17, 4.55, 1.16], "O52": [2.4, 8.75, 8.47], "O53": [7.95, 12.2, 13.44], "O54": [3.8, 11.23, 11.0], "O55": [4.65, 13.49, 12.32], "O56": [1.77, 12.2, 12.21], "O57": [5.37, 15.38, 10.36], "O58": [2.27, 15.39, 9.39], "O60": [1.13, 11.95, 2.83], "O61": [1.92, 10.5, 0.21], "O62": [7.76, 1.09, 8.63], "O65": [0.07, 7.55, 7.24], "O66": [6.71, 3.21, 1.17], "O67": [6.31, 0.11, 10.94], "O68": [8.9, 12.81, 7.16], "O69": [6.97, 12.95, 2.33], "O70": [5.04, 7.82, 2.7], "O71": [1.22, 5.16, 7.52], "O72": [2.2, 8.58, -1.11], "O73": [3.4, 7.46, 13.94], "O74": [4.06, 3.28, 3.72], "O75": [2.77, 7.08, 1.08], "O76": [1.05, 6.75, 9.74], "O77": [-1.24, 4.72, 5.95], "O78": [6.17, 13.93, 6.17], "O79": [-0.74, 3.18, 8.16], "O80": [7.92, 10.35, 9.18], "O81": [8.2, 13.66, 4.68], "W85": [5.61, 3.47, 2.64], "W87": [1.75, 8.61, 0.73], "W89": [3.26, 1.62, 3.11], "W90": [5.8, 0.97, 9.42], "W92": [2.26, 5.84, 4.89], "W94": [0.52, 10.94, 11.95], "W95": [0.09, 8.1, 5.43], "W96": [5.99, 8.79, 1.46], "W97": [1.66, 7.12, 8.22], "W98": [6.58, 12.78, 12.64], "W99": [3.31, 9.89, 9.86], "W100": [3.87, 1.25, 6.64], "W102": [5.51, 12.18, 2.66], "W104": [0.11, 3.99, 6.65], "W106": [4.36, 6.22, 1.67], "Sb108": [3.67, 11.96, 12.81]}}, {"charge": "−2", "unpaired_electrons": 1, "carriers": "some trapped elsewhere in the film", "formation_energy_in_r2scan_ev": 9.57, "correction_included_in_hse06_ev": 0.14, "bonds_of_the_added_Sb": "O at 1.90, O at 1.97, O at 1.97, O at 1.97, O at 2.01, O at 2.02 Å", "atoms_with_most_spin": [{"atom": "W100", "spin": 0.42, "from_the_added_atom_angstrom": 6.7, "bonds": "O at 1.67, O at 1.91, O at 1.92, O at 1.92, O at 1.96 Å"}, {"atom": "W89", "spin": 0.11, "from_the_added_atom_angstrom": 6.0, "bonds": "O at 1.69, O at 1.85, O at 1.89, O at 1.91, O at 1.95 Å"}, {"atom": "W107", "spin": 0.11, "from_the_added_atom_angstrom": 6.7, "bonds": "O at 1.77, O at 1.81, O at 1.81, O at 1.91, O at 2.05, O at 2.24 Å"}], "other_minima": [{"uncorrected_energy_over_this_in_hse06_ev": 0.88, "unpaired_electrons": 1, "carriers": "on or beside the defect"}], "unpaired_electrons_tried_in_either_method": [1], "starts": {"HSE06": 3, "r²SCAN": 17}, "largest_force_ev_per_angstrom": 0.019, "relaxed_positions_of_atoms_that_moved_over_0.15_angstrom": {"O1": [3.02, 6.06, 3.34], "O2": [7.56, 8.22, 1.34], "O7": [8.55, 13.98, 0.24], "O8": [5.73, 5.14, 11.25], "O10": [8.13, 1.35, 2.08], "O11": [3.33, 6.26, 8.22], "O13": [6.69, 13.18, 9.05], "O15": [6.43, 2.75, 10.07], "O16": [5.39, 1.63, 7.64], "O17": [5.15, 9.59, -0.02], "O18": [4.63, 1.89, 1.9], "O19": [3.75, 8.53, 10.75], "O20": [3.7, 11.19, 3.51], "O22": [-0.77, 11.8, 11.14], "O24": [1.71, 1.97, 2.42], "O25": [0.11, 8.17, 0.71], "O26": [0.43, 6.68, 4.37], "O27": [1.53, 10.19, 10.54], "O28": [2.2, 7.3, 5.97], "O29": [1.33, 13.66, 7.48], "O30": [6.08, 11.76, 4.55], "O31": [4.86, 12.11, 0.98], "O32": [6.59, 11.49, 7.21], "O33": [5.01, 10.25, 9.0], "O34": [4.57, 13.68, 3.22], "O35": [3.8, 4.11, 9.54], "O36": [6.09, 10.3, 2.42], "O37": [5.66, 4.61, 7.56], "O38": [2.95, 1.31, 4.95], "O39": [2.03, 9.38, 2.41], "O41": [1.24, 4.31, 5.02], "O42": [3.64, 5.19, 5.85], "O43": [-1.54, 8.44, 5.11], "O44": [10.17, 16.26, 0.1], "O45": [10.11, 1.75, 7.16], "O46": [5.49, 11.48, 13.46], "O47": [2.88, 0.12, 7.56], "O50": [4.09, 4.55, 1.11], "O52": [2.41, 8.74, 8.46], "O53": [7.94, 12.25, 13.47], "O54": [3.8, 11.21, 11.0], "O55": [4.66, 13.48, 12.31], "O56": [1.79, 12.19, 12.22], "O57": [5.35, 15.39, 10.39], "O58": [2.2, 15.46, 9.39], "O60": [1.14, 11.99, 2.83], "O61": [1.9, 10.5, 0.2], "O62": [7.76, 1.05, 8.65], "O63": [6.51, 11.64, 11.03], "O65": [0.05, 7.58, 7.24], "O66": [6.68, 3.23, 1.19], "O67": [6.29, 0.06, 10.92], "O68": [8.89, 12.8, 7.17], "O69": [7.02, 12.93, 2.34], "O70": [4.99, 7.81, 2.68], "O71": [1.09, 5.18, 7.49], "O72": [2.22, 8.58, -1.11], "O73": [3.37, 7.43, 13.93], "O74": [3.97, 3.29, 3.7], "O75": [2.73, 7.09, 1.07], "O76": [1.03, 6.74, 9.72], "O77": [-1.32, 4.71, 5.88], "O78": [6.14, 13.88, 6.21], "O79": [-0.84, 3.19, 8.11], "O80": [7.94, 10.36, 9.19], "O81": [8.18, 13.66, 4.7], "W83": [6.54, 11.3, 9.23], "W87": [1.73, 8.62, 0.72], "W89": [3.19, 1.6, 3.13], "W90": [5.76, 0.98, 9.38], "W92": [2.22, 5.83, 4.87], "W94": [0.53, 10.94, 11.94], "W95": [0.08, 8.11, 5.43], "W96": [5.98, 8.77, 1.46], "W97": [1.65, 7.12, 8.2], "W98": [6.59, 12.81, 12.63], "W99": [3.31, 9.88, 9.86], "W100": [3.82, 1.17, 6.65], "W102": [5.55, 12.18, 2.67], "W104": [0.03, 4.0, 6.61], "W106": [4.32, 6.2, 1.65], "W107": [7.16, 12.45, 5.78], "Sb108": [3.69, 11.94, 12.83]}}, {"charge": "−3", "unpaired_electrons": 0, "carriers": "on or beside the defect", "lowest_of_the_charges_tried_at_fermi_levels": "above 3.68 eV", "formation_energy_in_r2scan_ev": 12.42, "correction_included_in_hse06_ev": 0.27, "bonds_of_the_added_Sb": "O at 1.91, O at 2.06, O at 2.09 Å", "other_minima": [{"uncorrected_energy_over_this_in_hse06_ev": 0.16, "unpaired_electrons": 2, "carriers": "some trapped elsewhere in the film"}, {"uncorrected_energy_over_this_in_hse06_ev": 0.2, "unpaired_electrons": 0}], "unpaired_electrons_tried_in_either_method": [0, 2], "starts": {"HSE06": 3, "r²SCAN": 31}, "largest_force_ev_per_angstrom": 0.046, "relaxed_positions_of_atoms_that_moved_over_0.15_angstrom": {"O1": [3.01, 6.09, 3.46], "O2": [7.07, 8.56, 0.44], "O5": [6.69, 2.45, -1.25], "O7": [8.7, 13.98, 0.28], "O8": [5.91, 5.25, 11.26], "O9": [0.81, 9.4, 4.6], "O10": [8.43, 1.47, 2.06], "O11": [3.59, 6.46, 8.24], "O13": [7.02, 13.37, 9.01], "O15": [6.73, 2.96, 10.03], "O16": [5.62, 1.74, 7.49], "O17": [4.32, 9.26, 0.16], "O18": [4.46, 1.71, 2.15], "O20": [3.69, 10.95, 3.86], "O25": [0.27, 7.78, 0.8], "O26": [0.43, 6.67, 4.62], "O28": [2.31, 7.42, 6.06], "O30": [6.12, 11.96, 4.34], "O31": [3.79, 11.94, 1.33], "O32": [6.49, 11.8, 7.07], "O33": [4.87, 10.7, 8.99], "O34": [4.15, 13.64, 3.51], "O35": [3.91, 4.3, 9.62], "O36": [5.86, 10.43, 2.31], "O37": [5.74, 4.68, 7.65], "O38": [2.8, 1.35, 5.27], "O41": [1.32, 4.35, 5.2], "O43": [-1.6, 8.26, 5.44], "O44": [10.31, 16.33, 0.08], "O46": [5.18, 11.92, 13.27], "O47": [3.33, 0.14, 7.73], "O51": [3.36, 3.03, 7.32], "O53": [7.91, 12.2, 13.33], "O55": [5.07, 14.04, 11.92], "O56": [1.15, 12.36, 12.17], "O57": [5.7, 15.71, 10.24], "O60": [1.2, 11.79, 2.79], "O66": [6.53, 2.92, 1.22], "O67": [6.52, 0.25, 10.91], "O69": [6.14, 13.08, 1.7], "O70": [5.15, 7.54, 2.34], "O76": [1.33, 6.78, 9.88], "O77": [-1.13, 4.85, 6.29], "O78": [6.17, 14.15, 5.95], "O79": [-0.56, 3.13, 8.34], "O80": [7.71, 10.37, 8.96], "W83": [6.49, 11.53, 9.0], "W88": [5.27, 3.77, 10.75], "W90": [6.12, 1.12, 9.4], "W91": [7.75, 1.76, 0.29], "W96": [5.64, 8.95, 1.27], "W98": [6.58, 12.82, 12.47], "W99": [3.17, 10.36, 10.01], "W100": [4.01, 1.31, 6.73], "W101": [1.99, 10.55, 3.61], "W102": [4.96, 12.16, 2.55], "W104": [0.25, 4.05, 6.85], "W105": [4.06, 4.72, 7.74], "Sb108": [3.59, 13.08, 12.65]}}]}